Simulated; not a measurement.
{"formula": "KH2S4", "space_group": "P1", "property": "band gap", "method": {"name": "HSE06, without phonons or spin–orbit coupling, but for the values that name the coupling", "program": "dft", "known_error": "In our tests on 150 semiconductors to which it gave 1 to 4 eV, HSE06 missed the measured gap by 0.3 eV on average, and was up to about 1 eV too narrow in ionic ones."}, "notes": ["Coordinates of k are in the reciprocal axes of the conventional cell."], "caution": "The crystal's structure or ground state is in some doubt; see the notes after the results.", "values": {"band_gap_eV": 2.64, "gap_type": "indirect", "valence_top_at": "zone-boundary point k = (0, 0.5, 0)", "conduction_bottom_at": "zone-boundary point k = (0.5, 0.5, 0)", "least_direct_gap_eV": 2.73, "least_direct_gap_at": "zone-boundary point k = (0, 0.5, 0)", "band_gap_with_spin_orbit_eV": 2.64}, "structure": {"cell": {"a": 4.619, "b": 7.217, "c": 10.381, "alpha": 60.47, "beta": 81.1, "gamma": 79.53}, "sites": [["K", "1a", 0, 0, 0], ["K", "1a", 0.4943, -0.0202, 0.5062], ["H", "1a", 0.0388, 0.2422, 0.6646], ["H", "1a", 0.5692, 0.7487, 0.3466], ["H", "1a", 0.8484, 0.4459, 0.1634], ["H", "1a", 0.8235, 0.6248, 0.8266], ["S", "1a", 0.3717, 0.335, 0.1211], ["S", "1a", 0.3677, 0.4498, 0.8951], ["S", "1a", 0.5613, 0.5258, 0.1755], ["S", "1a", 0.3032, 0.3226, 0.6261], ["S", "1a", 0.8579, 0.659, 0.3679], ["S", "1a", 0.564, 0.0577, 0.7764], ["S", "1a", 1.058, -0.0706, 0.3105], ["S", "1a", 1.0563, 0.7274, 0.8096]], "relaxed_in": "r²SCAN+rVV10", "starting_structure": "a calculated one from the Alexandria database"}, "ground_state": {"method": "r²SCAN+rVV10", "program": "dft", "energy_above_hull_meV_per_atom": 81, "band_gap_eV": 1.88, "magnetic_order": "none"}, "notes_on_the_results": {"notes": ["Spin–orbit coupling doesn't change the gap in r²SCAN on this structure, and so is taken not to change HSE06's.", "The remaining notes are on the crystal's structure and ground state.", "The crystal's relaxation moved far from the starting structure.", "The crystal's strongest bonds, judged by their lengths, formed layers before its relaxation, and now form a three-dimensional network.", "Started from a learned potential's guess instead, DFT relaxes the crystal into another form, with space group P1 and 21.86 Å³ per atom, which is 3 meV per atom lower."]}, "run_times": {"this_property": ["HSE06 single point with band energies (14 atoms, 40 k-points, bands at 7 k-points): 35 s on 16 vCPUs (Intel Xeon).", "r²SCAN single point (14 atoms, 36 k-points): 24 s on 4 vCPUs (Intel Xeon).", "r²SCAN single point (14 atoms, 140 k-points): 19 s on 16 vCPUs (Intel Xeon).", "r²SCAN single point with band energies, 2 runs (14 atoms, 36 k-points): 11 s (bands at 128 k-points) and 14 s (bands at 68 k-points) on 16 vCPUs (Intel Xeon).", "r²SCAN+SOC single point with band energies (14 atoms, 36 k-points, with a search for the band edges over many further k-points): 37 s on 16 vCPUs (Intel Xeon).", "Together these used 33 vCPU-minutes.", "Of these, the runs added for a study of the band edges with spin–orbit coupling (methods run: r²SCAN, r²SCAN+SOC) used 23 vCPU-minutes.", "A calculation may also rest on runs that weren't added for it."]}}